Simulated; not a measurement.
{"formula": "Ag2BeSnS4", "space_group": "I-42m", "property": "surface energy and band edges", "of": {"face": "(1 0 3)", "terminations": ["S, with Sn at 0.16 Å beneath it as cut", "Ag, with S at 0.49 Å beneath it as cut"]}, "method": {"name": "r²SCAN on a slab, with HSE06 for the band edges that are marked so", "program": "dft", "known_error": "In our tests on ten faces, ionisation energies were on average 0.4 eV off in HSE06 and 0.8 in r²SCAN, and up to 1.1 and 1.7 too low (MgO), and seven faces' affinities 0.3 and 0.4 eV off on average, and up to 0.9 and 1.2; the surface energy is untested."}, "notes": ["The cut breaks 7.6 Ag–S (2.55 Å), 1.9 Be–S (2.14 Å) and 1.9 Sn–S (2.43 Å) bonds per nm², for the two new faces together.", "The slab's two sides differ, so its energy and stress are their means, and any pair of numbers is in the order of the terminations.", "The slab is bare and stoichiometric. A learned potential (PET-OMat) chose its cut and starting positions, from which r²SCAN relaxed it, with its middle held. A reconstruction may have been missed.", "The values leave out spin–orbit coupling.", "The remaining notes are on the crystal's structure and ground state.", "r²SCAN puts Cu's and Ag's filled d levels too high, so such a compound's gap is typically 0.6 to 1.1 eV too narrow, and can close."], "caution": "Some of these results are doubtful; see the notes after them.", "structure": {"cell": {"a": 5.25, "c": 12.269}, "sites": [["Ag", "4d", 0, 0.5, 0.25], ["Be", "2a", 0, 0, 0], ["Sn", "2b", 0, 0, 0.5], ["S", "8i", 0.2258, 0.2258, 0.108]], "relaxed_in": "r²SCAN", "starting_structure": "a calculated one, made by putting other elements into a structure from the Materials Project or the Crystallography Open Database and relaxing it with the learned potential PET-OMat", "slab": {"atoms": 48, "thickness_A": 19.4, "surface_cell": {"a": 5.25, "b": 10.32, "gamma": 104.7}}}, "values": {"mean_surface_energy_J_per_m2": 0.5, "ionisation_energy_eV": [5.73, 5.59], "electron_affinity_eV": [4.94, 4.8], "ionisation_energy_hse06_eV": [6.15, 6.03], "electron_affinity_hse06_eV": [4.69, 4.57], "mean_tensile_surface_stress_averaged_over_directions_N_per_m": 0.0, "outer_atoms_move_out_from_slab_middle_A": [{"S": -0.04}, {"Ag": -0.82}]}, "ground_state": {"method": "r²SCAN", "program": "dft", "energy_above_hull_meV_per_atom": 36, "magnetic_order": "none"}, "notes_on_the_results": {"notes": ["Relaxing moves Ag atoms by up to 1.1 Å, so the values are of a face that has rearranged, and may no longer end as it was cut.", "Another cut of this face, which the learned potential puts about as low or lower, wasn't calculated to the end or failed a check."]}, "run_times": {"this_property": ["The learned potential PET-OMat, first guess at the structure, which DFT may not use (8 atoms): 8 s on 4 vCPUs (AMD EPYC).", "The learned potential PET-OMat, screening and relaxations of candidate slabs, 3 runs (at most 128 atoms): from 74 s (1 face) to 6.9 min (12 faces) on 16 vCPUs (AMD EPYC), summing to 11 min.", "r²SCAN single point, 11 runs: from 14 s (32 atoms, 8 k-points, cell with vacuum) to 5.6 min (96 atoms, 36 k-points, cell with vacuum) on 16 vCPUs (AMD EPYC), summing to 13 min.", "r²SCAN single point, 4 runs: from 24 s (8 atoms, 198 k-points) to 44 s (16 atoms, 99 k-points) on 4 vCPUs (AMD EPYC), summing to 2.2 min.", "r²SCAN single point, 5 runs: from 10 s (8 atoms, 160 k-points) to 85 s (24 atoms, 16 k-points, cell with vacuum) on 4 vCPUs, summing to 3.6 min.", "r²SCAN relaxation in a fixed cell, 2 runs (24 atoms, cell with vacuum): 57 s (25 k-points, 5 steps) and 1.8 min (16 k-points, 7 steps) on 4 vCPUs (Intel Xeon).", "r²SCAN relaxation in a fixed cell, 4 runs (cell with vacuum): from 18 s (32 atoms, 25 k-points, 2 steps) to 61 s (48 atoms, 15 k-points, 7 steps) on 16 vCPUs (AMD EPYC), summing to 2.8 min.", "r²SCAN single point with band energies, 3 runs (cell with vacuum): from 45 s (32 atoms, 36 k-points, bands at 28 k-points) to 74 s (48 atoms, 18 k-points, bands at 22 k-points) on 16 vCPUs (AMD EPYC), summing to 2.8 min.", "r²SCAN single point with band energies, 2 runs (8 atoms, bands at 1 k-point): 6 s (75 k-points) and 9 s (147 k-points) on 4 vCPUs (AMD EPYC).", "HSE06 single point with band energies (8 atoms, 75 k-points, bands at 1 k-point): 13 s on 16 vCPUs (AMD EPYC).", "HSE06 single point, 3 runs (cell with vacuum): from 45 s (24 atoms, 9 k-points) to 1.8 min (32 atoms, 8 k-points) on 16 vCPUs (AMD EPYC), summing to 3.5 min.", "Together these used 9.4 vCPU-hours.", "These runs were for 5 cuts of its faces together."]}}